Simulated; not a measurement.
{"formula": "C20H11ClN2O2", "space_group": "P-1", "property": "refractive index and optical absorption", "method": {"name": "r²SCAN+rVV10 by independent particles, moved to HSE06's gap, without excitons, local fields, phonons or spin–orbit coupling", "program": "dft", "known_error": "In our tests on three crystals of molecules or rare-gas atoms the refractive index was 6 to 9% too high, partly because their relaxed cells are denser than the measured ones."}, "notes": ["Local fields, which are strong in a molecule or a molecular ion, would lower the index most along its bonds, and can halve the birefringence, though they hardly changed a carbonate's.", "The onsets rest on HSE06's gap, which is too narrow in such crystals, and leave out excitons, which lower a real edge and so take back much of that error, or reverse it. In our two tests, that gap lay 0.3 and 0.4 eV above the measured edge of absorption.", "Coordinates of k are in the reciprocal axes of the conventional cell.", "The remaining notes are on the crystal's structure and ground state.", "In a crystal of molecules, the gap in r²SCAN+rVV10 was typically 35 to 45% narrower than by G₀W₀ in our tests."], "structure": {"cell": {"a": 8.759, "b": 9.143, "c": 10.461, "alpha": 68.07, "beta": 88.58, "gamma": 70.41}, "sites": [["C", "2i", 0.0343, 0.3388, 0.1929], ["C", "2i", 0.0725, 0.28, 0.0868], ["C", "2i", 0.1377, 0.4007, 0.2379], ["C", "2i", 0.145, 0.0361, 0.689], ["C", "2i", 0.1754, 0.0525, 0.8117], ["C", "2i", 0.2174, 0.2784, 0.0293], ["C", "2i", 0.237, 0.8972, 0.6622], ["C", "2i", 0.2819, 0.4018, 0.179], ["C", "2i", 0.306, 0.929, 0.9066], ["C", "2i", 0.3107, 0.6377, 0.2164], ["C", "2i", 0.3213, 0.3376, 0.0765], ["C", "2i", 0.3376, 0.3713, 0.5811], ["C", "2i", 0.3488, 0.849, 0.2931], ["C", "2i", 0.3676, 0.7711, 0.7584], ["C", "2i", 0.402, 0.7911, 0.8794], ["C", "2i", 0.4033, 0.2181, 0.5684], ["C", "2i", 0.4115, 0.6915, 0.2839], ["C", "2i", 0.4293, 0.4186, 0.6564], ["C", "2i", 0.4411, 0.8944, 0.3663], ["C", "2i", 0.4503, 0.6162, 0.7339], ["H", "2i", -0.0107, 0.2369, 0.048], ["H", "2i", 0.0781, 0.6596, 0.7608], ["H", "2i", 0.0974, 0.1603, 0.8311], ["H", "2i", 0.1057, 0.4514, 0.3174], ["H", "2i", 0.2093, 0.8836, 0.568], ["H", "2i", 0.2155, 0.4571, 0.5343], ["H", "2i", 0.227, 0.9322, 0.2439], ["H", "2i", 0.2529, 0.2331, 0.9471], ["H", "2i", 0.3349, 0.9376, 1.003], ["H", "2i", 0.3319, 0.1839, 0.5087], ["H", "2i", 0.3928, 1.0166, 0.3734], ["O", "2i", 0.1715, 0.7227, 0.1608], ["O", "2i", 0.4689, 0.328, 0.0227], ["N", "2i", 0.3605, 0.5681, 0.6729], ["N", "2i", 0.3851, 0.4719, 0.2214], ["Cl", "2i", 0.0078, 0.8029, 0.4374]], "relaxed_in": "r²SCAN+rVV10", "starting_structure": "a measured one from the Crystallography Open Database"}, "values": {"refractive_index_at_long_wavelengths": 1.9, "electronic_permittivity": 3.62, "refractive_index_at_589_nm": 1.99, "refractive_index_at_589_nm_by_polarisation": {"at 49° from c": 1.67, "at 37° from a": 2.04, "at 25° from b": 2.22}, "birefringence_at_long_wavelengths": 0.448, "birefringence_at_589_nm": 0.551, "abbe_number": 13, "onset_of_direct_absorption_at_1_per_μm_eV": 3.57, "onset_above_band_gap_eV": 0.05, "onset_of_direct_absorption_at_10_per_μm_eV": 3.62, "direct_absorption_at_589_nm_per_μm": 0, "efficiency_of_an_ideal_solar_cell_0.5_μm_thick_by_direct_absorption_percent": 1.0}, "ground_state": {"method": "r²SCAN+rVV10", "program": "dft", "energy_above_hull_meV_per_atom": 279, "magnetic_order": "none"}, "notes_on_the_results": {"notes": ["Every transition is moved up by 0.69 eV, which makes the least direct gap 3.51 eV, as in HSE06. That is also its band gap.", "The transition across r²SCAN+rVV10's least direct gap, at the zone-boundary point k = (0, 0.5, 0.5), is forbidden or nearly so: its Kane energy 2|p|²/m is under 0.01 eV. The first transition at that point whose mean Kane energy is 1 eV or more lies 0.09 eV higher.", "Some polarisation reaches 1 per μm at 3.55 eV, and at 4.01 eV all of them do, a spread of 0.46 eV. The first polarisation lies at 15° from b and the last at 56° from b, 68° apart.", "Up to 11 eV, the mean ε₂, smoothed by 0.1 eV, has 6 peaks, of which the lowest in energy and the most prominent are 3.2 at 3.8 eV, 3.0 at 4.2 eV, 4.5 at 5.0 eV and 4.0 at 5.8 eV.", "The remaining notes are on the crystal's structure and ground state.", "Its volume ends 6% smaller than in the measured structure from which it began. The calculation leaves out thermal and zero-point expansion."]}, "run_times": {"this_property": ["HSE06 single point with band energies (72 atoms, 12 k-points, bands at 6 k-points): 41 s on 32 vCPUs (Intel Xeon).", "r²SCAN+rVV10 single point with independent-particle optics (72 atoms, 36 k-points, 295 bands, k·p interpolation between the k-points): 2.5 min on 16 vCPUs (Intel Xeon).", "r²SCAN+rVV10 single point with independent-particle optics (72 atoms, 36 k-points, 1 k-point for the optics, 101 empty bands): 78 s on 16 vCPUs (Intel Xeon).", "Together these used 83 vCPU-minutes."]}}